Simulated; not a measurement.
{"formula": "ScHf2Zn3", "space_group": "P4/mmm", "property": "electric field gradients and quadrupole couplings", "method": {"name": "r²SCAN", "program": "dft", "known_error": "In our tests on 74 crystals, 83 quadrupole couplings of various elements lay typically 10% from the measured ones, and within 25% four times in five, though small ones can be far off."}, "notes": ["The gradients are for atoms at rest. Vzz is the tensor's principal value of largest size. A coupling is the size of eQVzz/h, for the isotope's tabulated quadrupole moment Q (Stone, IAEA, INDC(NDS)-0833, 2021). A site's number counts its element's sites in the structure's order.", "Spin–orbit coupling is left out, which can move the gradients at and beside Hf. In our tests it moved some heavy elements' by next to nothing, and Bi's in Bi₂Se₃ by over half."], "caution": "Some of these results are doubtful; see the notes after them.", "values": {"sites": {"Sc": {"Vzz_1e21_V_per_m2": -1.34, "asymmetry": 0.0, "Vzz_axis": "along c", "isotope": "45Sc", "quadrupole_coupling_size_MHz": 7.1, "highest_NQR_line_MHz": 1.52}, "Hf": {"Vzz_1e21_V_per_m2": 3.06, "asymmetry": 0.0, "isotope": "177Hf", "quadrupole_coupling_size_MHz": 249, "highest_NQR_line_MHz": 53.4}, "Zn1": {"Vzz_1e21_V_per_m2": -0.13, "asymmetry": 0.0, "isotope": "67Zn", "quadrupole_coupling_size_MHz": 0.382, "highest_NQR_line_MHz": 0.115}, "Zn2": {"Vzz_1e21_V_per_m2": -0.03}}}, "structure": {"cell": {"a": 3.277, "c": 9.983}, "sites": [["Sc", "1a", 0, 0, 0], ["Hf", "2g", 0, 0, 0.3341], ["Zn", "1d", 0.5, 0.5, 0.5], ["Zn", "2h", 0.5, 0.5, 0.1679]], "relaxed_in": "r²SCAN", "starting_structure": "a calculated one from the Alexandria database"}, "ground_state": {"method": "r²SCAN", "program": "dft", "energy_above_hull_meV_per_atom": 21, "magnetic_order": "none"}, "notes_on_the_results": {"notes": ["At Hf, Zn1 and Zn2, a coarser mesh of k-points may change the gradient by up to a quarter, or by 0.04 × 10²¹ V/m² where it is small.", "At Zn2 the asymmetry comes out as 0.00, and 67Zn's coupling and highest NQR line as 0.085 and 0.025 MHz. Only Vzz is given as a value, and it shows only that the gradient is near zero, since in a metal so small a one may be mostly the k-mesh's noise."]}, "run_times": {"this_property": ["r²SCAN single point with electric field gradients (6 atoms, 3,888 k-points): 14 s on 16 vCPUs (AMD EPYC).", "r²SCAN single point with electric field gradients (6 atoms, 1,800 k-points): 25 s on 4 vCPUs (AMD EPYC).", "Together these used 5.4 vCPU-minutes."]}}